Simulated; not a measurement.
{"formula": "RhOsO4", "space_group": "Cmmm", "property": "magnetic ground state among collinear orders", "method": {"name": "r²SCAN", "program": "dft", "known_error": "On oxides and halides that come out as metals without a U in our tests, it told rightly whether a magnet has a net moment or is an antiferromagnet in 25 of 44, and gave moments to 32 of 38 that have no magnetic order. Its competing phases and elements may have used any of our builds. Put on one zero, their energies agreed within 0.13 meV per atom in nine of ten, but about one magnetic run in fifty ended in another state."}, "notes": ["The moments are spins alone, and a site's is that within a sphere whose radius is about 0.4 of its atom's shortest bond.", "The values with spin–orbit coupling rest on a further run, with no atom moved and the spins started along c. All the others leave it out.", "Without a U, r²SCAN can turn an insulating oxide or halide with moments into a metal.", "r²SCAN can give a metal moments that are too large, or that the real one lacks, and can choose the wrong order."], "caution": "Some of these results are doubtful; see the notes after them.", "values": {"magnetic_order": "antiferromagnetic", "kind_of_order_is_decided_in_this_method": true, "net_moment_μB_per_formula_unit": 0.0, "site_moments_μB": {"Os": [0.22, -0.22]}, "with_spin_orbit": {"sizes_of_spin_moments_μB": {"Os": 0.19}}, "without_it_on_the_same_k_points": {"sizes_of_spin_moments_μB": {"Os": 0.23}}, "list_of_orders": [{"order": "the ground state's order (spins opposed in all of the Os–Os pairs at 3.15 Å and all at 4.48 Å)", "energy_meV_per_magnetic_atom": -9.6}, {"order": "spins opposed in all of the Os–Os pairs at 3.15 Å and half at 4.48 Å", "energy_meV_per_magnetic_atom": -9.3}, {"order": "spins opposed in all of the Os–Os pairs at 3.15 Å and none at 4.48 Å", "energy_meV_per_magnetic_atom": -7.4}, {"order": "no moments", "energy_meV_per_magnetic_atom": 0}]}, "structure": {"cell": {"a": 6.294, "b": 6.398, "c": 3.146}, "sites": [["Rh", "2a", 0, 0, 0], ["Os", "2c", 0.5, 0, 0.5], ["O", "4h", 0.2006, 0, 0.5], ["O", "4i", 0, 0.3129, 0]], "relaxed_in": "r²SCAN", "starting_structure": "a calculated one from the Open Quantum Materials Database"}, "ground_state": {"method": "r²SCAN", "program": "dft", "energy_above_hull_meV_per_atom": 0}, "notes_on_the_results": {"notes": ["By their coarse meshes of k-points, the list's energies can be several meV off.", "Spins are opposed in all of the Os–Os pairs at 3.15 Å and in all at 4.49 Å.", "This is the lowest state found from nine collinear starts. The list's distances and energies, per Os, are from rougher runs with fewer k-points, on the structure relaxed from parallel spins. With the two compared states relaxed and with the full k-points, this state lies 7.7 meV per Os below the state without moments."]}}